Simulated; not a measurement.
{"formula": "Sr6SbSe4", "space_group": "Cmcm", "property": "Mössbauer parameters", "of": {"nucleus": "121Sb"}, "method": {"name": "r²SCAN+rVV10", "program": "dft", "known_error": "In our tests its isomer shifts missed 16 measured ones by 0.5 mm/s on average, and its quadrupole couplings missed 83 measured ones of various elements, three of them Sb's, by 10% in the median."}, "notes": ["The parameters are for atoms at rest. Velocities are for the γ ray of 37.13 keV. The coupling is eQVzz, for the ground level's tabulated quadrupole moment Q of −543 mb (Stone, IAEA, INDC(NDS)-0833, 2021).", "The hyperfine field rests on the calculated magnetic order, leaves out its orbital and dipolar parts, and isn't given as a value. At Sb in Pd₂MnSb it was 15% too large (Phys. Rev. C 13, OSTI 7362589).", "The isomer shift is against InSb, from the density at the nucleus by a straight line that is fitted to the measured shifts of 16 sites. In our tests that line put InSb itself at +0.47 mm/s, and not at zero. How well it ranks similar crystals hasn't been tested.", "Spin–orbit coupling is left out, which can move the gradients at and beside Sb. In our tests it moved some heavy elements' by next to nothing, and Bi's in Bi₂Se₃ by over half.", "The gradients are those of the magnetic state, whose order, uneven filling of the orbitals or slight distortion can give a site a gradient or an asymmetry that the structure's symmetry forbids.", "Where the asymmetry is near 1, the signs and Vzz's axis say little.", "The remaining notes are on the crystal's structure and ground state.", "r²SCAN+rVV10 can give a metal moments that are too large, or that the real one lacks, and can choose the wrong order."], "caution": "The crystal's structure or ground state is in some doubt; see the notes after the results.", "values": {"sites": {"Sb": {"isomer_shift_mm_per_s": 1.33, "quadrupole_coupling_mm_per_s": 6.21, "Vzz_1e21_V_per_m2": -14.2, "asymmetry": 0.81, "Vzz_axis": "along a", "contact_hyperfine_field_T": null}}}, "structure": {"cell": {"a": 4.493, "b": 14.499, "c": 22.288}, "sites": [["Sr", "4a", 0, 0, 0], ["Sr", "4c", 0, 0.1703, 0.25], ["Sr", "8f", 0, 0.2715, 0.5866], ["Sr", "8f", 0, 0.4559, 0.1659], ["Sb", "4c", 0, 0.838, 0.25], ["Se", "8f", 0, 0.0925, 0.1226], ["Se", "8f", 0, 0.3621, 0.0421]], "relaxed_in": "r²SCAN+rVV10", "starting_structure": "a calculated one from the Alexandria database"}, "ground_state": {"method": "r²SCAN+rVV10", "program": "dft", "energy_above_hull_meV_per_atom": 45, "magnetic_order": "ferromagnetic", "kind_of_order_is_decided_in_this_method": false}, "notes_on_the_results": {"notes": ["At Sb the calculation gives a contact hyperfine field of +8.7 T, counted as positive along the crystal's net spin moment.", "By Löwdin's projections, Sb's valence shell holds 1.49 s and 4.06 p electrons, of which the p orbital along the axis of Vzz holds 1.40 electrons, and the two across it 1.33 each on average. These counts move charge from anions to cations, so they compare only between sites with like neighbours, and to about 0.03 electron. In our tests an imbalance of under 0.2 electron followed the gradient poorly. In a few test crystals an s electron was worth about −19 mm/s of shift, and a p electron +1.", "The remaining notes are on the crystal's structure and ground state.", "The magnetic order is undecided, since a rougher run with opposed spins, which are slight within the atomic spheres, ended near or below parallel spins and wasn't followed up.", "The ground state's bands, in r²SCAN+rVV10, touch or overlap only slightly, and that functional can close a real gap."]}, "run_times": {"this_property": ["r²SCAN+rVV10 single point with electric field gradients, 2 runs (22 atoms, spin-polarised): 2.7 min (160 k-points) and 5.3 min (300 k-points) on 16 vCPUs (Intel Xeon).", "r²SCAN+rVV10 single point (22 atoms, 160 k-points, spin-polarised): 7.2 min on 16 vCPUs (Intel Xeon).", "Together these used 4.1 vCPU-hours."]}}